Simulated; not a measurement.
{"formula": "Nb3Mn2Al3", "space_group": "Immm", "property": "Bader charges", "method": {"name": "r²SCAN, with Bader's analysis of the density", "program": "our DFT code", "known_error": "In our tests on over 100 crystals, our DFT code's and VASP's mean charges of an element differed by 0.01 e in the median, and by about 0.3 e at most, in perchlorates, where our DFT code's match a calculation with all the electrons."}, "notes": ["Sites are numbered by element in the order of the structure's list, and are given only where an element's atoms differ by 0.05 e or more.", "A Bader charge is not an oxidation state: in a salt it's usually smaller, and in an alloy it also counts how the atoms share the space.", "Our own script averages the atoms' charges, and gives any maximum of the density on a bond between two like atoms of a non-metal or metalloid to those atoms.", "Electrons between the atoms, as in an electride, count as an atom's unless the density has a maximum there.", "The remaining notes are on the crystal's structure and ground state.", "r²SCAN can give a metal moments that are too large, or that the real one lacks, and can choose the wrong order."], "structure": {"cell": {"a": 4.107, "b": 4.068, "c": 15.234}, "sites": [["Nb", "2a", 0, 0, 0], ["Nb", "4j", 0.5, 0, 0.3704], ["Mn", "4i", 0, 0, 0.249], ["Al", "2c", 0.5, 0.5, 0], ["Al", "4j", 0.5, 0, 0.1364]], "relaxed_in": "r²SCAN", "starting_structure": "a calculated one from the Alexandria database"}, "values": {"mean_charges_e": {"Nb": 0.1, "Mn": -0.32, "Al": 0.12}, "charges_of_unlike_sites_e": {"Nb1": 0.0, "Nb2": 0.15, "Al1": 0.0, "Al2": 0.18}, "mean_basin_volumes_Å3": {"Nb": 18.1, "Mn": 15.0, "Al": 14.3}}, "ground_state": {"method": "r²SCAN", "program": "our DFT code", "energy_above_hull_meV_per_atom": 66, "magnetic_order": "antiferromagnetic"}, "run_times": {"this_property": ["Our DFT code, r²SCAN single point with Bader charges (16 atoms, 384 k-points, spin-polarised): 45 s on 16 vCPUs (AMD EPYC)."]}}